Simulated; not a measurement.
{"series": "A free film of a compound in the phase tetragonal (P4₂/nmc) with (112) faces, 5 layers of cations thick, at its crystal's own lattice, bare", "what_changes": "the compound", "about": "These values are gathered from the members' own records, and the series may have further members that aren't given here. A pair of members is compared in the methods that have both. The methods disagree on it if two put it in opposite orders, each by more than any stated margin, and it's otherwise too close to tell if one is within that margin. Signs are counted likewise. A percentage is null where the mean size is within the margin. Agreement between methods doesn't show that they're right.", "quantities": [{"quantity": "the mean surface energy of its two faces, in J/m²", "methods_and_checks": ["Single points, in VASP unless another code is named, on r²SCAN+rVV10 structures that the learned potential PET-MAD searched, at 0 K with static nuclei. One-shot HSE06 is HSE06's energy and levels on r²SCAN+rVV10's orbitals, without self-consistency. r²SCAN+rVV10's bare surface energies, as means over Wulff shapes, against 17 measured on oxides, nearly all by calorimetry on powders: 28% off on average (our mark is 25%), and 7 are too large in size; the changes between them are 79% off (mark 50%), and 37 of 49 go the right way. This missed our marks. The measurements disagree too: monoclinic ZrO2 has 3.45 J/m² by its heat of solution (Radha et al., 2009), and 1.93 by that of adsorbing water (Drazin and Castro, 2015). r²SCAN+rVV10's shifts of the outer atoms, against 18 from diffraction on TiO2, Al2O3, MgO and ZnO: 64% off on average (our mark is 40%), and 12 are too large in size; 16 of 18 have the right sign. This missed our marks. A search with twice the effort, from another seed, found a lower form, by over 0.02 J/m², in 0 of 40 bare films that keep their phase. The largest gain was 0.00 J/m², or 0% of their mean surface energy. The records give the forms so found, but a film with no such start may have missed as much."], "members": [{"member": "HfO2", "note": "It keeps its phase only while its symmetry is held.", "r²SCAN+rVV10": 2.149, "r²SCAN": 1.902, "PBEsol": 1.772, "LDA": 1.996, "one-shot HSE06": 1.773, "HSE06": 1.767}, {"member": "ZrO2", "note": "It keeps its phase only while its symmetry is held.", "r²SCAN+rVV10": 1.979, "r²SCAN": 1.75, "PBEsol": 1.641, "LDA": 1.864, "one-shot HSE06": 1.652, "HSE06": 1.649, "PBEsol in Quantum ESPRESSO": 1.656}, {"member": "Hf0.5Zr0.5O2", "note": "It has left its phase, as it was cut."}], "agreement": {"margin": 0.02, "all methods": {"on_each_member's_sign": {"agree": 2, "disagree": 0}, "on_each_pair's_order": {"agree": 1, "disagree": 0}}, "r²SCAN against r²SCAN+rVV10": {"on_each_member's_sign": {"agree": 2, "disagree": 0}, "on_each_pair's_order": {"agree": 1, "disagree": 0}, "mean_difference": -0.238, "mean_absolute_difference_as_percent_of_the_mean_size": 11.5, "mean_absolute_difference_in_changes_between_members_as_percent_of_their_mean_size": 10.6}, "PBEsol against r²SCAN+rVV10": {"on_each_member's_sign": {"agree": 2, "disagree": 0}, "on_each_pair's_order": {"agree": 1, "disagree": 0}, "mean_difference": -0.358, "mean_absolute_difference_as_percent_of_the_mean_size": 17.3, "mean_absolute_difference_in_changes_between_members_as_percent_of_their_mean_size": 22.9}, "LDA against r²SCAN+rVV10": {"on_each_member's_sign": {"agree": 2, "disagree": 0}, "on_each_pair's_order": {"agree": 1, "disagree": 0}, "mean_difference": -0.134, "mean_absolute_difference_as_percent_of_the_mean_size": 6.5, "mean_absolute_difference_in_changes_between_members_as_percent_of_their_mean_size": 22.4}, "one-shot HSE06 against r²SCAN+rVV10": {"on_each_member's_sign": {"agree": 2, "disagree": 0}, "on_each_pair's_order": {"agree": 1, "disagree": 0}, "mean_difference": -0.352, "mean_absolute_difference_as_percent_of_the_mean_size": 17.0, "mean_absolute_difference_in_changes_between_members_as_percent_of_their_mean_size": 28.8}, "HSE06 against r²SCAN+rVV10": {"on_each_member's_sign": {"agree": 2, "disagree": 0}, "on_each_pair's_order": {"agree": 1, "disagree": 0}, "mean_difference": -0.356, "mean_absolute_difference_as_percent_of_the_mean_size": 17.2, "mean_absolute_difference_in_changes_between_members_as_percent_of_their_mean_size": 30.6}}}, {"quantity": "the film's energy over the compound's usual crystal, in meV per cation", "methods_and_checks": ["Single points, in VASP unless another code is named, on r²SCAN+rVV10 structures that the learned potential PET-MAD searched, at 0 K with static nuclei. One-shot HSE06 is HSE06's energy and levels on r²SCAN+rVV10's orbitals, without self-consistency. r²SCAN+rVV10's bare surface energies, as means over Wulff shapes, against 17 measured on oxides, nearly all by calorimetry on powders: 28% off on average (our mark is 25%), and 7 are too large in size; the changes between them are 79% off (mark 50%), and 37 of 49 go the right way. This missed our marks. The measurements disagree too: monoclinic ZrO2 has 3.45 J/m² by its heat of solution (Radha et al., 2009), and 1.93 by that of adsorbing water (Drazin and Castro, 2015). r²SCAN+rVV10's shifts of the outer atoms, against 18 from diffraction on TiO2, Al2O3, MgO and ZnO: 64% off on average (our mark is 40%), and 12 are too large in size; 16 of 18 have the right sign. This missed our marks. A search with twice the effort, from another seed, found a lower form, by over 0.02 J/m², in 0 of 40 bare films that keep their phase. The largest gain was 0.00 J/m², or 0% of their mean surface energy. The records give the forms so found, but a film with no such start may have missed as much."], "members": [{"member": "HfO2", "note": "It keeps its phase only while its symmetry is held.", "r²SCAN+rVV10": 1103.1, "r²SCAN": 1010.8, "PBEsol": 939.1, "LDA": 1020.5, "one-shot HSE06": 960.2, "HSE06": 957.0}, {"member": "ZrO2", "note": "It keeps its phase only while its symmetry is held.", "r²SCAN+rVV10": 974.3, "r²SCAN": 887.7, "PBEsol": 836.3, "LDA": 915.3, "one-shot HSE06": 859.2, "HSE06": 856.7}, {"member": "Hf0.5Zr0.5O2", "note": "It has left its phase, as it was cut.", "r²SCAN+rVV10": 959.8, "r²SCAN": 864.6, "PBEsol": 813.2, "LDA": 912.3, "one-shot HSE06": 824.1, "HSE06": 822.8}], "agreement": {"margin": 3.0, "all methods": {"on_each_member's_sign": {"agree": 3, "disagree": 0}, "on_each_pair's_order": {"agree": 2, "disagree": 0, "too_close_to_tell": 1}}, "r²SCAN against r²SCAN+rVV10": {"on_each_member's_sign": {"agree": 3, "disagree": 0}, "on_each_pair's_order": {"agree": 3, "disagree": 0}, "mean_difference": -91.4, "mean_absolute_difference_as_percent_of_the_mean_size": 9.0, "mean_absolute_difference_in_changes_between_members_as_percent_of_their_mean_size": 6.0}, "PBEsol against r²SCAN+rVV10": {"on_each_member's_sign": {"agree": 3, "disagree": 0}, "on_each_pair's_order": {"agree": 3, "disagree": 0}, "mean_difference": -150.0, "mean_absolute_difference_as_percent_of_the_mean_size": 14.8, "mean_absolute_difference_in_changes_between_members_as_percent_of_their_mean_size": 18.1}, "LDA against r²SCAN+rVV10": {"on_each_member's_sign": {"agree": 3, "disagree": 0}, "on_each_pair's_order": {"agree": 2, "disagree": 0, "too_close_to_tell": 1}, "mean_difference": -63.0, "mean_absolute_difference_as_percent_of_the_mean_size": 6.2, "mean_absolute_difference_in_changes_between_members_as_percent_of_their_mean_size": 24.5}, "one-shot HSE06 against r²SCAN+rVV10": {"on_each_member's_sign": {"agree": 3, "disagree": 0}, "on_each_pair's_order": {"agree": 3, "disagree": 0}, "mean_difference": -131.0, "mean_absolute_difference_as_percent_of_the_mean_size": 13.0, "mean_absolute_difference_in_changes_between_members_as_percent_of_their_mean_size": 19.4}, "HSE06 against r²SCAN+rVV10": {"on_each_member's_sign": {"agree": 3, "disagree": 0}, "on_each_pair's_order": {"agree": 3, "disagree": 0}, "mean_difference": -134.0, "mean_absolute_difference_as_percent_of_the_mean_size": 13.2, "mean_absolute_difference_in_changes_between_members_as_percent_of_their_mean_size": 19.9}}}, {"quantity": "the film's gap, in eV", "methods_and_checks": ["Single points, in VASP unless another code is named, on r²SCAN+rVV10 structures that the learned potential PET-MAD searched, at 0 K with static nuclei. One-shot HSE06 is HSE06's energy and levels on r²SCAN+rVV10's orbitals, without self-consistency. The crystals' ionisation energies in HSE06, one-shot or self-consistent, against 9 from photoemission on oxides and GaN: 7% off on average (our mark is 10%), and 3 are too large in size; the changes between them are 71% off (mark 50%), and 24 of 27 go the right way. This missed our marks. A search with twice the effort, from another seed, found a lower form, by over 0.02 J/m², in 0 of 40 bare films that keep their phase. The largest gain was 0.00 J/m², or 0% of their mean surface energy. The records give the forms so found, but a film with no such start may have missed as much. One-shot gaps are wider than self-consistent ones by 10% in TiO2, 32% in CeO2, and within 5% of them in our other compounds that had both."], "members": [{"member": "HfO2", "note": "It keeps its phase only while its symmetry is held.", "r²SCAN+rVV10": 3.88, "one-shot HSE06": 4.89, "HSE06": 4.74}, {"member": "ZrO2", "note": "It keeps its phase only while its symmetry is held.", "r²SCAN+rVV10": 3.81, "one-shot HSE06": 4.99, "HSE06": 4.85}, {"member": "Hf0.5Zr0.5O2", "note": "It has left its phase, as it was cut.", "r²SCAN+rVV10": 3.72, "one-shot HSE06": 4.94, "HSE06": 4.82}], "agreement": {"margin": 0.05, "all methods": {"on_each_member's_sign": {"agree": 3, "disagree": 0}, "on_each_pair's_order": {"agree": 0, "disagree": 2, "too_close_to_tell": 1}}, "one-shot HSE06 against r²SCAN+rVV10": {"on_each_member's_sign": {"agree": 3, "disagree": 0}, "on_each_pair's_order": {"agree": 0, "disagree": 1, "too_close_to_tell": 2}, "mean_difference": 1.14, "mean_absolute_difference_as_percent_of_the_mean_size": 29.9, "mean_absolute_difference_in_changes_between_members_as_percent_of_their_mean_size": 131.3}, "HSE06 against r²SCAN+rVV10": {"on_each_member's_sign": {"agree": 3, "disagree": 0}, "on_each_pair's_order": {"agree": 0, "disagree": 2, "too_close_to_tell": 1}, "mean_difference": 1.0, "mean_absolute_difference_as_percent_of_the_mean_size": 26.3, "mean_absolute_difference_in_changes_between_members_as_percent_of_their_mean_size": 150.0}}}, {"quantity": "the crystal's ionisation energy through the film's faces, as their mean, in eV", "methods_and_checks": ["Single points, in VASP unless another code is named, on r²SCAN+rVV10 structures that the learned potential PET-MAD searched, at 0 K with static nuclei. One-shot HSE06 is HSE06's energy and levels on r²SCAN+rVV10's orbitals, without self-consistency. The crystals' ionisation energies in HSE06, one-shot or self-consistent, against 9 from photoemission on oxides and GaN: 7% off on average (our mark is 10%), and 3 are too large in size; the changes between them are 71% off (mark 50%), and 24 of 27 go the right way. This missed our marks. A search with twice the effort, from another seed, found a lower form, by over 0.02 J/m², in 0 of 40 bare films that keep their phase. The largest gain was 0.00 J/m², or 0% of their mean surface energy. The records give the forms so found, but a film with no such start may have missed as much. One-shot gaps are wider than self-consistent ones by 10% in TiO2, 32% in CeO2, and within 5% of them in our other compounds that had both."], "members": [{"member": "HfO2", "note": "It keeps its phase only while its symmetry is held.", "r²SCAN+rVV10": 6.7, "one-shot HSE06": 7.41, "HSE06": 7.35}, {"member": "ZrO2", "note": "It keeps its phase only while its symmetry is held.", "r²SCAN+rVV10": 6.54, "one-shot HSE06": 7.26, "HSE06": 7.2}, {"member": "Hf0.5Zr0.5O2", "note": "It has left its phase, as it was cut."}], "agreement": {"margin": 0.05, "all methods": {"on_each_member's_sign": {"agree": 2, "disagree": 0}, "on_each_pair's_order": {"agree": 1, "disagree": 0}}, "one-shot HSE06 against r²SCAN+rVV10": {"on_each_member's_sign": {"agree": 2, "disagree": 0}, "on_each_pair's_order": {"agree": 1, "disagree": 0}, "mean_difference": 0.715, "mean_absolute_difference_as_percent_of_the_mean_size": 10.8, "mean_absolute_difference_in_changes_between_members_as_percent_of_their_mean_size": 6.2}, "HSE06 against r²SCAN+rVV10": {"on_each_member's_sign": {"agree": 2, "disagree": 0}, "on_each_pair's_order": {"agree": 1, "disagree": 0}, "mean_difference": 0.655, "mean_absolute_difference_as_percent_of_the_mean_size": 9.9, "mean_absolute_difference_in_changes_between_members_as_percent_of_their_mean_size": 6.3}}}, {"quantity": "the mean surface stress, in N/m", "methods_and_checks": ["Single points, in VASP unless another code is named, on r²SCAN+rVV10 structures that the learned potential PET-MAD searched, at 0 K with static nuclei. One-shot HSE06 is HSE06's energy and levels on r²SCAN+rVV10's orbitals, without self-consistency. It hasn't been checked against measurements. A search with twice the effort, from another seed, found a lower form, by over 0.02 J/m², in 0 of 40 bare films that keep their phase. The largest gain was 0.00 J/m², or 0% of their mean surface energy. The records give the forms so found, but a film with no such start may have missed as much."], "members": [{"member": "HfO2", "note": "It keeps its phase only while its symmetry is held.", "r²SCAN+rVV10": 2.71}, {"member": "ZrO2", "note": "It keeps its phase only while its symmetry is held.", "r²SCAN+rVV10": 1.97}, {"member": "Hf0.5Zr0.5O2", "note": "It has left its phase, as it was cut."}]}]}